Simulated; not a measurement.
{"material": "Fd-3m Ge(110) on Cmcm BaCu₄S₃(011)", "family": "junctions of semiconductors and insulators", "design": {"substrate": "BaCu4S3", "film": "Ge", "fit": 1}, "method": "One abrupt interface between two stoichiometric slabs in vacuum, at 0 K, with the film strained to the substrate. Indices are on the axes of each space group's standard setting. Each crystal was relaxed beforehand in r²SCAN+rVV10 in VASP. The learned potential PET-MAD ranked its faces and endings, and with D3 chose the arrangement, and but for magnetic metals and some other magnets set the film's thinning and inner displacements and each slab's far face, which DFT holds as they are. r²SCAN+rVV10 in our DFT code (PAW, 480 eV, dipole correction) relaxed up to 6 Å on each side of the interface, and the same atoms of each slab alone, for up to three pairs of endings. The values are those of the pair with the highest work of separation less the cost of its two cuts, which is the potential's less what the bare slabs gain in DFT. Band edges are those of the unstrained bulk crystals in HSE06, plus any spin–orbit shift from r²SCAN in VASP, lined up by the atoms' potentials in each slab's middle, and followed to the interface along any field there.", "check_against_measurements": {"summary": "The valence offsets were compared with published measurements on 103 pairs, whatever face was measured, and the conduction offsets on 40, many of them derived from measured gaps. They were 0.91 and 0.93 eV off (root mean square). Half of the valence offsets were within 0.38 eV, but 19 missed by over 1 eV, and the worst by 3.9 eV. Sorted afterwards, those with a face that is said to be made neutral by a partly filled plane, or with a warning of a field, did no better than predicting no change, and those with a gap of over 6 eV were about 1.2 eV off. The work and the dipole are unchecked. About a fifth of the library was added after this comparison: most of its magnets, ordered alloys and semimetals, every crystal of over 24 atoms, and those with Pr, Nd or a noble gas.", "properties": {"valence offset": {"bar": "missed, with a mean error in a change of 0.92 eV, against a bar of 0.35 and 1.76 for predicting no change", "least_change_taken_as_resolved": "0.95 eV"}, "conduction offset": {"bar": "missed, with a mean error in a change of 0.70 eV, against a bar of 0.35 and 1.42 for predicting no change", "least_change_taken_as_resolved": "0.95 eV"}}}, "known_limit": "Our DFT code often warns that a k-mesh, which is shifted off Γ, lacks the crystal's symmetry. For 107 bulk crystals with that warning, the HSE06 gaps were within 0.1 eV of VASP's. Its effect on the slabs is untested.", "warnings": ["Nothing tests how far the two crystals would react in time, or whether this interface could be grown. Other faces, endings or oxygen contents can give very different values."], "caution": "Some of these results are doubtful; see the notes after them.", "substrate": {"formula": "BaCu4S3", "space_group": "Cmcm", "lattice_lengths_A": [3.927, 14.27, 10.082], "face": "(011)", "cells_in_the_ending": 1, "outer_planes_before_relaxing": "S₂, Cu₃S at 0.7 Å, Cu at 1.1 Å, Ba₂ at 1.7 Å", "on_the_relaxed_bare_face": "each element's outermost atom lies at a depth of 0.0 Å for S, 0.1 Å for Cu and 1.5 Å for Ba", "hse06_gap_eV": 0.87, "r2scan_rvv10_gap_without_spin_orbit_coupling_eV": 0.17, "spin_orbit_coupling_included": true, "bare_ionisation_energy_eV": 4.97, "bare_electron_affinity_eV": 4.11}, "film": {"formula": "Ge", "space_group": "Fd-3m", "lattice_lengths_A": [5.658, 5.658, 5.658], "face": "(110)", "cells_in_the_ending": 1, "outer_planes_before_relaxing": "Ge₂, Ge₂ at 2.0 Å", "note": "The lattice lengths are the unstrained crystal's, and the bare levels the strained film's.", "hse06_gap_eV": 0.67, "r2scan_rvv10_gap_without_spin_orbit_coupling_eV": 0.44, "spin_orbit_coupling_included": true, "bare_ionisation_energy_eV": 4.76, "bare_electron_affinity_eV": 4.08}, "fit": "3 cells of Ge(110) on 1 of BaCu₄S₃(011), with [1-10] along [100], in 68.6 Å² and 168 atoms; the film is strained by +2.9% and −1.8% in the plane and −0.6% along its normal", "values": {"valence_offset_eV": 0.95, "conduction_offset_eV": 0.76, "work_of_separation_J_per_m2": 1.17, "shortest_distance_across_A": 2.28, "interface_dipole_eV": 0.73, "alignment": "a broken gap (type III), with the lower conduction edge in BaCu₄S₃ and the higher valence edge in Ge"}, "standard_errors": {"valence_offset_eV": 0.2, "conduction_offset_eV": 0.2, "interface_dipole_eV": 0.2}, "definitions": {"valence_offset_eV": "The film's valence edge less the substrate's.", "conduction_offset_eV": "The film's conduction edge less the substrate's.", "work_of_separation_J_per_m2": "The energy to part the interface into two relaxed slabs, with the film still strained.", "shortest_distance_across_A": "The shortest distance between an atom of the substrate and one of the film.", "interface_dipole_eV": "How far joining raises the film's levels against the substrate's, from where a common vacuum level puts them.", "standard_errors": "Rough allowances for tied endings, a field in a slab, charge in r²SCAN's bands or a semimetal's gap on the k-mesh. They aren't statistical, and leave out the method's own error."}, "search": ["the learned potential PET-MAD, with D3's dispersion, relaxed 32 placings, and has a work of separation of 1.20 J/m² for this one", "BaCu₄S₃ ends, before relaxing and in one cell of its face, in S₂, Cu₃S at 0.7 Å, Cu at 1.1 Å, Ba₂ at 1.7 Å", "Ge ends, before relaxing and in one cell of its face, in Ge₂, Ge₂ at 2.0 Å", "the far face of Ge, away from the interface, is capped with hydrogen, which the count of atoms includes"], "other_endings": [], "bonding": "shortest distance across 2.28 Å (Ge–S, the film's atom first); contacts within 1.17 times their covalent radii and 0.7 Å of both atoms' shortest: Ge–S 4.4 per nm² at 2.28–2.51 Å, Ge–Cu 5.8 per nm² at 2.54–2.63 Å, Ge–Ba 1.5 per nm² at 3.21 Å", "structure": {"cell_A": [[3.927, 0.0, 0.0], [0.0, 17.473, 0.0], [0.0, 0.0, 60.48]], "symbols": "S S Cu Cu Cu S Cu Ba Ba Cu S Cu Cu Cu S S S S Cu Cu Cu S Cu Ba Ba Cu S Cu Cu Cu S S S S Cu Cu Cu S Cu Ba Ba Cu S Cu Cu Cu S S S S Cu Cu Cu S Cu Ba Ba Cu S Cu Cu Cu S S S S Cu Cu Cu S Cu Ba Ba Cu S Cu Cu Cu S S S S Cu Cu Cu S Cu Ba Ba Cu S Cu Cu Cu S S Ge Ge Ge Ge Ge Ge Ge Ge Ge Ge Ge Ge Ge Ge Ge Ge Ge Ge Ge Ge Ge Ge H H Ge Ge Ge Ge Ge Ge Ge Ge Ge Ge Ge Ge Ge Ge Ge Ge Ge Ge Ge Ge Ge Ge H H Ge Ge Ge Ge Ge Ge Ge Ge Ge Ge Ge Ge Ge Ge Ge Ge Ge Ge Ge Ge Ge Ge H H", "substrate_atoms": 96, "positions_from_the_learned_potential_A": [[1.96, 13.08, 7.08], [3.93, 16.68, 7.02], [1.96, 15.53, 7.1], [0.03, 6.08, 7.68], [2.01, 4.53, 8.22], [0.04, 3.87, 7.49], [3.92, 14.07, 7.2], [1.97, 1.14, 8.54], [1.99, 10.48, 8.86], [0.0, 15.84, 9.16], [0.03, 7.96, 8.74], [1.99, 6.91, 9.35], [0.06, 4.93, 9.8], [1.96, 13.91, 9.21], [0.02, 12.42, 10.27], [1.97, 15.87, 10.31], [0.01, 1.51, 10.97], [2.01, 5.19, 11.05], [3.89, 3.59, 11.77], [1.98, 12.67, 11.52], [0.01, 10.68, 11.76], [1.97, 9.51, 11.9], [1.96, 1.69, 12.1], [0.0, 7.23, 12.66], [3.93, 16.04, 12.71], [1.96, 4.11, 13.27], [1.96, 13.68, 13.5], [3.93, 12.59, 13.63], [1.96, 10.88, 13.72], [0.0, 2.18, 13.74], [1.96, 0.77, 14.27], [0.0, 4.36, 14.34], [1.96, 7.27, 15.14], [0.0, 10.86, 15.22], [1.96, 9.45, 15.74], [0.0, 0.75, 15.77], [1.96, 16.51, 15.85], [0.0, 15.41, 15.98], [0.0, 7.51, 16.22], [1.96, 13.06, 16.77], [1.96, 4.4, 16.83], [3.93, 9.94, 17.39], [0.0, 2.04, 17.62], [1.96, 0.95, 17.75], [3.93, 16.71, 17.83], [1.96, 8.01, 17.86], [0.0, 6.6, 18.38], [1.96, 10.18, 18.46], [0.0, 13.1, 19.26], [1.96, 16.68, 19.34], [3.93, 15.27, 19.86], [1.96, 6.57, 19.89], [0.0, 4.86, 19.97], [1.96, 3.77, 20.1], [1.96, 13.34, 20.33], [0.0, 1.41, 20.89], [3.93, 10.22, 20.95], [1.96, 15.77, 21.5], [1.96, 7.87, 21.74], [3.93, 6.77, 21.87], [1.96, 5.06, 21.95], [0.0, 13.84, 21.98], [1.96, 12.42, 22.5], [0.0, 16.01, 22.58], [1.96, 1.45, 23.38], [0.0, 5.04, 23.45], [1.96, 3.63, 23.98], [0.0, 12.4, 24.01], [1.96, 10.69, 24.09], [0.0, 9.6, 24.22], [0.0, 1.7, 24.45], [1.96, 7.24, 25.01], [1.96, 16.05, 25.06], [3.9, 4.13, 25.58], [0.05, 13.75, 25.83], [2.03, 12.66, 25.9], [0.17, 10.9, 26.04], [2.0, 2.11, 26.19], [0.01, 0.83, 26.74], [1.93, 4.3, 26.69], [3.88, 7.12, 27.43], [2.02, 10.94, 27.49], [3.59, 9.29, 27.8], [1.96, 0.63, 28.24], [3.92, 16.52, 28.27], [1.96, 15.46, 28.37], [1.89, 7.51, 28.47], [3.92, 13.11, 29.01], [3.89, 4.1, 29.02], [1.76, 9.92, 29.53], [1.91, 1.61, 30.33], [3.87, 0.31, 30.58], [1.9, 16.23, 30.54], [3.86, 8.05, 30.02], [1.9, 6.89, 30.7], [3.76, 10.36, 30.58], [1.9, 8.27, 52.18], [3.86, 9.68, 52.18], [3.86, 11.15, 50.24], [1.9, 12.61, 50.24], [1.9, 8.24, 48.26], [3.86, 9.7, 48.26], [3.86, 11.15, 46.27], [1.9, 6.79, 46.27], [1.9, 8.24, 44.28], [3.86, 9.7, 44.28], [3.86, 11.15, 42.29], [1.9, 12.62, 42.29], [1.9, 8.24, 40.3], [3.86, 9.7, 40.3], [3.86, 11.15, 38.31], [1.9, 6.79, 38.31], [1.9, 8.29, 36.36], [3.86, 9.77, 36.3], [3.86, 11.33, 34.36], [1.9, 12.83, 34.14], [1.89, 8.1, 32.67], [3.85, 9.56, 32.69], [1.9, 7.4, 53.45], [3.87, 10.55, 53.46], [1.9, 2.44, 52.18], [3.86, 3.86, 52.18], [3.86, 5.33, 50.24], [1.9, 6.79, 50.24], [1.9, 2.41, 48.26], [3.86, 3.88, 48.26], [3.86, 5.33, 46.27], [1.9, 0.97, 46.27], [1.9, 2.42, 44.28], [3.86, 3.88, 44.28], [3.86, 5.33, 42.29], [1.9, 6.79, 42.29], [1.9, 2.42, 40.3], [3.86, 3.88, 40.3], [3.86, 5.33, 38.31], [1.9, 0.97, 38.31], [1.9, 2.34, 36.3], [3.86, 3.8, 36.38], [3.86, 5.22, 34.42], [1.89, 6.64, 34.56], [1.91, 2.64, 32.56], [3.87, 4.1, 32.26], [1.9, 1.57, 53.45], [3.87, 4.72, 53.46], [1.9, 14.09, 52.18], [3.86, 15.5, 52.18], [3.86, 16.98, 50.24], [1.9, 0.97, 50.24], [1.9, 14.06, 48.26], [3.86, 15.53, 48.26], [3.86, 16.98, 46.27], [1.9, 12.62, 46.27], [1.9, 14.06, 44.28], [3.86, 15.53, 44.28], [3.86, 16.98, 42.29], [1.9, 0.97, 42.29], [1.9, 14.06, 40.3], [3.86, 15.53, 40.3], [3.86, 16.98, 38.31], [1.9, 12.62, 38.31], [1.9, 14.08, 36.28], [3.87, 15.55, 36.29], [3.87, 16.91, 34.22], [1.91, 0.89, 34.3], [1.92, 14.02, 31.86], [3.88, 15.71, 32.05], [1.9, 13.22, 53.45], [3.87, 16.37, 53.46]], "relaxed_positions_A": [[1.96, 13.08, 7.08], [3.93, 16.68, 7.02], [1.96, 15.53, 7.1], [0.03, 6.08, 7.68], [2.01, 4.53, 8.22], [0.04, 3.87, 7.49], [3.92, 14.07, 7.2], [1.97, 1.14, 8.54], [1.99, 10.48, 8.86], [0.0, 15.84, 9.16], [0.03, 7.96, 8.74], [1.99, 6.91, 9.35], [0.06, 4.93, 9.8], [1.96, 13.91, 9.21], [0.02, 12.42, 10.27], [1.97, 15.87, 10.31], [0.01, 1.51, 10.97], [2.01, 5.19, 11.05], [3.89, 3.59, 11.77], [1.98, 12.67, 11.52], [0.01, 10.68, 11.76], [1.97, 9.51, 11.9], [1.96, 1.69, 12.1], [0.0, 7.23, 12.66], [3.93, 16.04, 12.71], [1.96, 4.11, 13.27], [1.96, 13.68, 13.5], [3.93, 12.59, 13.63], [1.96, 10.88, 13.72], [0.0, 2.18, 13.74], [1.96, 0.77, 14.27], [0.0, 4.36, 14.34], [1.96, 7.27, 15.14], [0.0, 10.86, 15.22], [1.96, 9.45, 15.74], [0.0, 0.75, 15.77], [1.96, 16.51, 15.85], [0.0, 15.41, 15.98], [0.0, 7.51, 16.22], [1.96, 13.06, 16.77], [1.96, 4.4, 16.83], [3.93, 9.94, 17.39], [0.0, 2.04, 17.62], [1.96, 0.95, 17.75], [3.93, 16.71, 17.83], [1.96, 8.01, 17.86], [0.0, 6.6, 18.38], [1.96, 10.18, 18.46], [0.0, 13.1, 19.26], [1.96, 16.68, 19.34], [3.93, 15.27, 19.86], [1.96, 6.57, 19.89], [0.0, 4.86, 19.97], [1.96, 3.77, 20.1], [1.96, 13.34, 20.33], [0.0, 1.41, 20.89], [3.93, 10.22, 20.95], [1.96, 15.77, 21.5], [1.96, 7.87, 21.74], [3.93, 6.77, 21.87], [1.96, 5.06, 21.95], [0.0, 13.84, 21.98], [1.96, 12.42, 22.5], [0.0, 16.01, 22.58], [1.96, 1.45, 23.38], [0.0, 5.04, 23.45], [1.96, 3.63, 23.98], [0.0, 12.4, 24.01], [1.96, 10.69, 24.09], [0.0, 9.6, 24.22], [0.0, 1.7, 24.45], [1.96, 7.24, 25.01], [1.96, 16.05, 25.06], [3.91, 4.11, 25.59], [0.05, 13.73, 25.83], [2.03, 12.65, 25.89], [0.17, 10.91, 26.05], [1.97, 2.06, 26.24], [0.0, 0.78, 26.73], [1.94, 4.27, 26.67], [3.89, 7.11, 27.41], [2.04, 10.93, 27.47], [3.58, 9.28, 27.8], [1.98, 0.56, 28.33], [3.94, 16.48, 28.44], [1.97, 15.43, 28.3], [1.89, 7.53, 28.45], [3.93, 13.14, 29.1], [3.9, 4.16, 29.08], [1.74, 9.92, 29.51], [1.91, 1.76, 30.28], [3.88, 0.41, 30.6], [1.92, 16.27, 30.49], [3.85, 8.01, 29.99], [1.89, 6.88, 30.68], [3.74, 10.34, 30.54], [1.91, 8.28, 52.17], [3.87, 9.69, 52.18], [3.87, 11.16, 50.23], [1.91, 12.62, 50.23], [1.91, 8.25, 48.25], [3.87, 9.71, 48.25], [3.87, 11.16, 46.26], [1.9, 6.8, 46.26], [1.9, 8.25, 44.27], [3.87, 9.71, 44.27], [3.87, 11.16, 42.28], [1.9, 12.63, 42.28], [1.9, 8.25, 40.29], [3.87, 9.71, 40.29], [3.87, 11.16, 38.3], [1.9, 6.8, 38.3], [1.9, 8.31, 36.35], [3.87, 9.79, 36.29], [3.87, 11.36, 34.34], [1.91, 12.85, 34.13], [1.88, 8.11, 32.66], [3.84, 9.56, 32.69], [1.91, 7.41, 53.45], [3.87, 10.56, 53.45], [1.91, 2.45, 52.17], [3.87, 3.87, 52.18], [3.87, 5.34, 50.23], [1.91, 6.8, 50.23], [1.91, 2.42, 48.25], [3.87, 3.89, 48.25], [3.87, 5.34, 46.26], [1.9, 0.98, 46.26], [1.9, 2.43, 44.27], [3.87, 3.89, 44.27], [3.87, 5.34, 42.28], [1.9, 6.8, 42.28], [1.9, 2.43, 40.29], [3.87, 3.89, 40.29], [3.87, 5.34, 38.3], [1.9, 0.98, 38.3], [1.9, 2.35, 36.29], [3.86, 3.8, 36.38], [3.86, 5.24, 34.44], [1.89, 6.65, 34.57], [1.9, 2.67, 32.62], [3.87, 4.11, 32.29], [1.91, 1.58, 53.45], [3.87, 4.73, 53.45], [1.91, 14.1, 52.17], [3.87, 15.51, 52.18], [3.87, 16.99, 50.23], [1.91, 0.98, 50.23], [1.91, 14.07, 48.25], [3.87, 15.54, 48.25], [3.87, 16.99, 46.26], [1.9, 12.63, 46.26], [1.9, 14.07, 44.27], [3.87, 15.54, 44.27], [3.87, 16.99, 42.28], [1.9, 0.98, 42.28], [1.9, 14.07, 40.29], [3.87, 15.54, 40.29], [3.87, 16.99, 38.3], [1.9, 12.63, 38.3], [1.9, 14.08, 36.29], [3.87, 15.55, 36.28], [3.87, 16.91, 34.21], [1.91, 0.88, 34.28], [1.93, 14.03, 31.85], [3.89, 15.73, 32.01], [1.91, 13.23, 53.45], [3.87, 16.38, 53.45]], "largest_force_eV_per_A": 0.044}, "notes_on_the_results": {"warnings": ["In r²SCAN's narrower gaps the two crystals' bands overlap, so charge that passes between them may make the offsets too small.", "The calculated cell of BaCu₄S₃ differs in shape from its measured one by over 5%, so the fit and the strains may not be the real crystal's."]}, "run_times": ["structure search with the learned potential PET-MAD and D3 (168 atoms): 553 s on 16 vCPUs (AMD EPYC).", "r²SCAN+rVV10 potentials and edges of a bulk crystal in our DFT code, 2 runs (2 to 16 atoms): 3 to 7 s each on 16 vCPUs (AMD EPYC).", "HSE06 band edges of a bulk crystal in our DFT code, 2 runs (2 to 16 atoms): 4 to 11 s each on 16 vCPUs (AMD EPYC).", "r²SCAN+rVV10 relaxation of a slab in our DFT code, 3 runs (72 to 168 atoms): 153 to 2,162 s each on 16 vCPUs (AMD EPYC, Intel Xeon).", "r²SCAN+rVV10 single point of a slab in our DFT code (168 atoms): 240 s on 60 vCPUs (AMD EPYC).", "r²SCAN+rVV10 single point of a slab in our DFT code, 2 runs (72 to 96 atoms): 51 to 105 s each on 16 vCPUs (AMD EPYC)."]}